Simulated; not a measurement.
{"formula": "VCoAs", "space_group": "Pnma", "property": "altermagnetism and spin splitting", "method": {"name": "r²SCAN", "program": "dft", "known_error": "Its classing of a given order agreed with a second analysis for all 137 antiferromagnets in our tests, so it is as sure as the calculated order and structure."}, "notes": ["The remaining notes are on the crystal's structure and ground state.", "r²SCAN can choose the wrong magnetic order, or give one to a crystal that really has none."], "caution": "The crystal's structure or ground state is in some doubt; see the notes after the results.", "values": {"is_altermagnet": false, "largest_spin_moment_within_a_sphere_μB": 1.7, "best_other_order_less_best_altermagnet_meV_per_magnetic_atom": -79}, "structure": {"cell": {"a": 6.032, "b": 3.73, "c": 6.866}, "sites": [["V", "4c", 0.0241, 0.25, 0.1793], ["Co", "4c", 0.1406, 0.25, 0.5601], ["As", "4c", 0.2629, 0.25, 0.8767]], "relaxed_in": "r²SCAN", "starting_structure": "a calculated one from the Materials Project"}, "ground_state": {"method": "r²SCAN", "program": "dft", "energy_above_hull_meV_per_atom": 0, "magnetic_order": "antiferromagnetic"}, "notes_on_the_results": {"notes": ["In the calculated order, spins are opposed in all of the V–V pairs at 3.10 Å and in all at 3.17 Å. The real crystal's pattern can be another.", "It isn't an altermagnet, since an inversion takes one spin's atoms to the other's, which makes the two spins' bands the same at every k-point. Of the orders that were searched, the best altermagnet lies 79 meV per V higher. That compares the best order of each sort on the structure and k-points of the search's rougher runs, and so leaves out what each gains by relaxing.", "The remaining notes are on the crystal's structure and ground state.", "Learned potentials relaxed some other structures of this formula and put them higher, and DFT didn't calculate them, so one may still be lower.", "Calculated moments can open a gap as narrow as this crystal's in one that is really a metal, as r²SCAN's do in TaSe₂, though a real gap may also be wider."]}}